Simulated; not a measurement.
{"formula": "Cu2CdGeTeSe3", "space_group": "Cm", "property": "quasiparticle band gap", "method": {"name": "G₀W₀ from HSE06 with the DFT code's correction for the incomplete basis, without phonons or spin–orbit coupling, but for the values that name the coupling", "program": "The DFT code, with the basis correction from", "known_error": "In our tests on 40 compounds of Cu, G₀W₀ from HSE06 with the basis correction and the self-energy's diagonal alone missed 27 measured band gaps by 0.2 eV on average (by 5% in the median) and by 0.9 at worst, and was too wide in 20 and too narrow in 7. It lay from 0.15 eV above to 0.96 eV above the 13 measured optical gaps, which excitons can lower, and differed from them by 14% in the median. Spin–orbit coupling was included in 1 of those tests."}, "notes": ["For the gap with spin–orbit coupling, each band edge is moved as the coupling moves it in r²SCAN.", "The remaining notes are on the crystal's structure and ground state.", "The ground state's two gaps alone don't show whether spin–orbit coupling has inverted the bands."], "structure": {"cell": {"a": 8.29, "b": 8.259, "c": 6.937, "beta": 125.91}, "sites": [["Cu", "4b", 0, 0.2365, 0], ["Cd", "2a", 0.4921, 0, 0.4749], ["Ge", "2a", 0.978, 0, 0.4824], ["Te", "2a", 0.3632, 0, 0.7678], ["Se", "2a", 0.8868, 0, 0.7536], ["Se", "4b", 0.3545, 0.2704, 0.2157]], "relaxed_in": "r²SCAN+rVV10", "starting_structure": "a calculated one from the Open Quantum Materials Database"}, "values": {"band_gap_eV": 1.05, "gap_type": "direct", "valence_top_at": "Γ", "conduction_bottom_at": "Γ", "least_direct_gap_eV": 1.05, "numerical_error_eV": 0.25, "quasiparticle_weight_at_valence_top": 0.75, "quasiparticle_weight_at_conduction_bottom": 0.78, "gap_between_the_same_states_in_HSE06_eV": 0.8, "gap_between_the_same_states_with_bare_exchange_eV": 6.9, "band_gap_with_spin_orbit_eV": 0.99, "least_direct_gap_with_spin_orbit_eV": 0.99}, "ground_state": {"method": "r²SCAN+rVV10", "program": "dft", "energy_above_hull_meV_per_atom": 17, "band_gap_eV": 0.14, "band_gap_with_spin_orbit_eV": 0.07, "magnetic_order": "none"}, "notes_on_the_results": {"notes": ["On 64 k-points, with the screening and the empty bands cut off at 100 eV, G₀W₀'s gap is an unconverged 0.77 eV between the final edge states. Extrapolating the mesh, from 32 and 64 points, changes that by +0.05 eV. The DFT code's own correction for the incomplete basis, taken from two further runs on that finer mesh, one without it and one with it and with the program's own choice of bands and screening cutoff, changes it by +0.23 eV. The numerical error is about ±0.25 eV, mostly from the basis. The basis's share of that error isn't measured for this crystal, but is taken as 40% of the correction, and at least 0.25 eV.", "The compact d levels of Cu converge very slowly with the basis in GW, so where they form a band edge, the gap rests on the DFT code's correction for that basis, and may be off by a few tenths of an eV.", "With the coupling, r²SCAN's least direct gap is 0.09 eV. Its bands are taken not to be inverted, since the states on the gap's two sides don't exchange their weights on the elements.", "As is usual, this G₀W₀ takes only the self-energy's diagonal, and linearises the quasiparticle equation. The weights Z are from the runs without the basis correction.", "The DFT code gives the quasiparticle levels and their correction for the basis, and our own scripts extrapolate them in k-points and interpolate them onto a denser mesh of k-points."]}, "run_times": {"this_property": ["G₀W₀@HSE06 quasiparticle energies with their ground state (8 atoms, 32 k-points, 505 bands, 100 eV screening cutoff): 47 s on 16 vCPUs (AMD EPYC).", "G₀W₀@HSE06 quasiparticle energies with their ground state (8 atoms, 4×4×4 k-mesh, 505 bands, 100 eV screening cutoff): 60 s on 60 vCPUs (Intel Xeon).", "r²SCAN+rVV10 single point with band energies, 2 runs (8 atoms, 128 k-points): 13 s (bands at 2 k-points) and 19 s (bands at 22 k-points) on 4 vCPUs (AMD EPYC).", "G₀W₀@HSE06 quasiparticle energies without the basis correction, with their ground state (8 atoms, 4×4×4 k-mesh, 505 bands, 100 eV screening cutoff): 4.5 min on 4 vCPUs (Intel Xeon).", "G₀W₀@HSE06 quasiparticle energies with the basis correction, with their ground state (8 atoms, 4×4×4 k-mesh, 332 bands, 100 eV screening cutoff): 4.5 min on 4 vCPUs (Intel Xeon).", "r²SCAN single point, 2 runs (8 atoms): 12 s (60 k-points) and 26 s (200 k-points) on 4 vCPUs (AMD EPYC).", "r²SCAN single point with band energies (8 atoms, 128 k-points, bands at 172 k-points): 19 s on 16 vCPUs (AMD EPYC).", "r²SCAN single point with band energies (8 atoms, 128 k-points, bands at 15 k-points): 20 s on 4 vCPUs (AMD EPYC).", "r²SCAN+SOC single point with band energies, 2 runs (8 atoms, 75 k-points): 17 s (bands at 8 k-points) and 30 s (with a search for the band edges over many further k-points) on 16 vCPUs (AMD EPYC).", "r²SCAN single point with band energies, 2 runs (8 atoms): 16 s (75 k-points, bands at 8 k-points) and 17 s (128 k-points, bands at 2 k-points) on 4 vCPUs (AMD EPYC).", "Together these used 2.2 vCPU-hours."]}}